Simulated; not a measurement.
{"formula": "Sr3Al2P4", "space_group": "Pnnm", "property": "Bader charges", "method": {"name": "r²SCAN+rVV10, with Bader's analysis of the density", "program": "our DFT code", "known_error": "In our tests on over 100 crystals, our DFT code's and VASP's mean charges of an element differed by 0.01 e in the median, and by about 0.3 e at most, in perchlorates, where our DFT code's match a calculation with all the electrons."}, "notes": ["A Bader charge is not an oxidation state: in a salt it's usually smaller, and in an alloy it also counts how the atoms share the space.", "Our own script averages the atoms' charges, and gives any maximum of the density on a bond between two like atoms of a non-metal or metalloid to those atoms."], "caution": "The crystal's structure or ground state is in some doubt; see the notes after the results.", "structure": {"cell": {"a": 6.997, "b": 15.766, "c": 4.081}, "sites": [["Sr", "2a", 0, 0, 0], ["Sr", "4g", 0.3006, 0.2038, 0], ["Al", "4g", 0.1176, 0.421, 0], ["P", "4g", 0.2203, 0.5649, 0], ["P", "4g", 0.2718, 0.8446, 0]], "relaxed_in": "r²SCAN+rVV10", "starting_structure": "a guess, made by putting other elements into another crystal's structure, and relaxing or resizing it with learned potentials"}, "values": {"mean_charges_e": {"Sr": 1.43, "Al": 2.1, "P": -2.13}, "mean_basin_volumes_Å3": {"Sr": 19.6, "Al": 7.0, "P": 38.0}}, "ground_state": {"method": "r²SCAN+rVV10", "program": "our DFT code", "energy_above_hull_meV_per_atom": 29, "magnetic_order": "none"}, "notes_on_the_results": {"notes": ["The remaining notes are on the crystal's structure and ground state.", "The crystal lies 29 meV per atom above another structure of this formula, one from the Materials Project in space group C2/c.", "At its size, the gap in r²SCAN+rVV10 is typically 20 to 40% too narrow, by our tests, and can be under half the real one."]}, "run_times": {"this_property": ["Our DFT code, r²SCAN+rVV10 single point with Bader charges (18 atoms, 100 k-points): 13 s on 16 vCPUs (AMD EPYC)."]}}